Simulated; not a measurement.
{"formula": "LiBa4Ta3O12", "space_group": "P6_3mc", "property": "formation and cohesive energy", "units": {"formation energy": "eV per atom", "cohesive energy": "eV per atom"}, "notes": ["These energies are for 0 K, without zero-point motion, and without spin–orbit coupling unless their method names it.", "The starting structure is a measured one from the Crystallography Open Database, with 40 atoms in the primitive cell.", "A method without structure_from relaxed the crystal itself. Its time sums all of its runs on this crystal, with any search of magnetic orders. A method with structure_from starts from that ground state, whose runs its time leaves out, and so does one with relaxed_again_from, which then relaxes the crystal by its own method. Runs on elements and free atoms, which many crystals share, are mostly left out too. Machines differ, so like runs' times can differ severalfold. K-points are counted before symmetry."], "caution": "Some of these results are doubtful; see the notes after them.", "calculated": {"the local density approximation": [{"method": "LDA", "program": "dft", "notes": ["Its PAW files were made for PBE, and in tests two programs' LDA formation energies typically differed by 0.01 eV per atom, and by 0.02 in oxides."], "values": {"formation energy": -3.328}, "vCPU_hours": 0.69, "longest_run": "LDA single point (40 atoms, 98 k-points): 2.0 min on 4 vCPUs (AMD EPYC)"}], "GGAs": [{"method": "BLYP", "program": "dft", "values": {"formation energy": -3.099}, "vCPU_hours": 0.73, "longest_run": "BLYP single point (40 atoms, 98 k-points): 2.3 min on 4 vCPUs (AMD EPYC)"}, {"method": "PBE", "program": "dft", "values": {"formation energy": -2.966}, "vCPU_hours": 0.78, "longest_run": "PBE single point (40 atoms, 32 k-points, spin-polarised): 2.0 min on 4 vCPUs (AMD EPYC)"}, {"method": "PBEsol", "program": "dft", "values": {"formation energy": -3.056}, "vCPU_hours": 0.87, "longest_run": "PBEsol single point (40 atoms, 98 k-points): 2.1 min on 4 vCPUs (AMD EPYC)"}, {"method": "revPBE", "program": "dft", "values": {"formation energy": -2.806}, "vCPU_hours": 0.86, "longest_run": "revPBE single point (40 atoms, 98 k-points): 2.4 min on 4 vCPUs (AMD EPYC)"}, {"method": "RPBE", "program": "dft", "values": {"formation energy": -2.791}, "vCPU_hours": 0.7, "longest_run": "RPBE single point (40 atoms, 32 k-points, spin-polarised): 2.0 min on 4 vCPUs (AMD EPYC)"}], "GGAs with dispersion forces": [{"method": "PBE+D3", "program": "dft", "values": {"formation energy": -3.048}, "vCPU_hours": 0.37, "longest_run": "PBE+D3 single point (40 atoms, 98 k-points): 46 s on 4 vCPUs (AMD EPYC)"}, {"method": "revPBE+D3", "program": "dft", "values": {"formation energy": -2.962}, "vCPU_hours": 0.5, "longest_run": "revPBE+D3 single point (40 atoms, 98 k-points): 2.2 min on 4 vCPUs (AMD EPYC)"}], "meta-GGAs": [{"method": "r²SCAN", "program": "dft", "values": {"formation energy": -3.251, "cohesive energy": 6.64}, "vCPU_hours": 0.76, "longest_run": "r²SCAN relaxation (40 atoms, 32 k-points, 8 steps): 37 s on 16 vCPUs (AMD EPYC)"}, {"method": "r²SCAN+D3", "program": "dft", "values": {"formation energy": -3.294}, "vCPU_hours": 0.67, "longest_run": "r²SCAN+D3 single point with band energies (40 atoms, 32 k-points, bands at 40 k-points): 39 s on 16 vCPUs (AMD EPYC)"}, {"method": "r²SCAN+D4", "program": "dft", "values": {"formation energy": -3.297}, "vCPU_hours": 0.73, "longest_run": "r²SCAN+D4 relaxation (40 atoms, 32 k-points, 8 steps): 49 s on 16 vCPUs (AMD EPYC)"}, {"method": "r²SCAN+rVV10", "program": "dft", "values": {"formation energy": -3.317, "cohesive energy": 6.8}, "vCPU_hours": 0.6, "longest_run": "r²SCAN+rVV10 single point with band energies (40 atoms, 32 k-points, bands at 40 k-points): 37 s on 16 vCPUs (Intel Xeon)"}, {"method": "r²SCAN+rVV10, corrected for spin–orbit coupling", "program": "dft", "structure_from": "r²SCAN+rVV10", "spin_orbit_shift_from": {"formation energy": "r²SCAN+rVV10+SOC"}, "values": {"formation energy": -3.315}, "vCPU_hours": 0.19, "longest_run": "r²SCAN+rVV10+SOC single point with band energies (40 atoms, 16 k-points, bands at 7 k-points): 43 s on 16 vCPUs (AMD EPYC)"}, {"method": "r²SCAN, corrected for spin–orbit coupling", "program": "dft", "structure_from": "r²SCAN", "spin_orbit_shift_from": {"formation energy": "r²SCAN+SOC"}, "values": {"formation energy": -3.249}, "vCPU_hours": 0.77, "longest_run": "r²SCAN+SOC single point with band energies (40 atoms, 16 k-points, bands at 7 k-points): 2.9 min on 16 vCPUs (Intel Xeon)"}], "hybrid functionals": [{"method": "B3LYP", "program": "dft", "values": {"formation energy": -3.235}, "vCPU_hours": 1.4, "longest_run": "B3LYP relaxation (40 atoms, 9 k-points, 8 steps): 87 s on 16 vCPUs (AMD EPYC)"}, {"method": "HSE06", "program": "dft", "values": {"formation energy": -3.064}, "vCPU_hours": 1.6, "longest_run": "HSE06 relaxation (40 atoms, 9 k-points, 6 steps): 50 s on 16 vCPUs (AMD EPYC)"}, {"method": "HSE06+D3", "program": "dft", "values": {"formation energy": -3.161}, "vCPU_hours": 1.6, "longest_run": "HSE06+D3 relaxation (40 atoms, 9 k-points, 9 steps): 3.4 min on 16 vCPUs (Intel Xeon)"}, {"method": "HSEsol", "program": "dft", "values": {"formation energy": -3.155}, "vCPU_hours": 3.0, "longest_run": "HSEsol relaxation (40 atoms, 9 k-points, 8 steps): 7.0 min on 16 vCPUs (Intel Xeon)"}, {"method": "PBE0", "program": "dft", "values": {"formation energy": -3.092}, "vCPU_hours": 2.0, "longest_run": "PBE0 relaxation (40 atoms, 9 k-points, 7 steps): 3.4 min on 16 vCPUs (AMD EPYC)"}, {"method": "r²SCAN0", "program": "dft", "values": {"formation energy": -3.283}, "vCPU_hours": 1.7, "longest_run": "r²SCAN0 relaxation (40 atoms, 9 k-points, 8 steps): 2.0 min on 16 vCPUs (Intel Xeon)"}, {"method": "r²SCANh", "program": "dft", "values": {"formation energy": -3.264}, "vCPU_hours": 1.3, "longest_run": "r²SCAN single point with band energies (40 atoms, 32 k-points, bands at 4 k-points): 89 s on 4 vCPUs (AMD EPYC)"}, {"method": "HSE06, corrected for spin–orbit coupling", "program": "dft", "structure_from": "HSE06", "spin_orbit_shift_from": {"formation energy": "r²SCAN+SOC"}, "values": {"formation energy": -3.062}, "vCPU_hours": 0.83, "longest_run": "HSE06+SOC single point (40 atoms, 9 k-points): 70 s on 32 vCPUs (AMD EPYC)"}]}, "notes_on_the_results": {"notes_on_several_methods": [{"methods": "all", "note": "Its relaxation moved far from the starting structure, so its bonding may differ from the real crystal's."}]}}